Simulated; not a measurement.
{"formula": "Ti2TaZn2", "space_group": "I4/mmm", "property": "altermagnetism and spin splitting", "method": {"name": "r²SCAN", "program": "dft", "known_error": "Its classing of a given order agreed with a second analysis for all 137 antiferromagnets in our tests, so it is as sure as the calculated order and structure."}, "notes": ["The values leave out spin–orbit coupling.", "The remaining notes are on the crystal's structure and ground state.", "r²SCAN can give a metal moments that are too large, or that the real one lacks, and can choose the wrong order."], "caution": "The crystal's structure or ground state is in some doubt; see the notes after the results.", "structure": {"cell": {"a": 2.813, "c": 20.311}, "sites": [["Ti", "4e", 0, 0, 0.3886], ["Ta", "2a", 0, 0, 0], ["Zn", "4e", 0, 0, 0.2079]], "relaxed_in": "r²SCAN", "starting_structure": "a calculated one from the Alexandria database"}, "values": {"is_altermagnet": false, "largest_spin_moment_within_a_sphere_μB": 0.55}, "ground_state": {"method": "r²SCAN", "program": "dft", "energy_above_hull_meV_per_atom": 108, "magnetic_order": "antiferromagnetic", "kind_of_order_is_decided_in_this_method": false}, "notes_on_the_results": {"notes": ["In the calculated order, spins are parallel out to 3.98 Å, and opposed in all of the Ti–Ti pairs at 4.52 Å and in all at 5.33 Å. The real crystal's pattern can be another.", "It isn't an altermagnet, since a translation takes one spin's atoms to the other's, which makes the two spins' bands the same at every k-point. None of the orders that were searched is one.", "The remaining notes are on the crystal's structure and ground state.", "The crystal's relaxation began in space group C2/c with 10 atoms in the primitive cell, and ended within 0.03 Å of the higher symmetry of space group I4/mmm.", "The magnetic order is undecided, since the lowest states are too close to rank with confidence."]}}